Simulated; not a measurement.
{"formula": "Cs3KHg2Cl8", "space_group": "P-3m1", "property": "Bader charges", "method": {"name": "r²SCAN+rVV10, with Bader's analysis of the density", "program": "our DFT code", "known_error": "In our tests on over 100 crystals, our DFT code's and VASP's mean charges of an element differed by 0.01 e in the median, and by about 0.3 e at most, in perchlorates, where our DFT code's match a calculation with all the electrons."}, "notes": ["Sites are numbered by element in the order of the structure's list, and are given only where an element's atoms differ by 0.05 e or more.", "A Bader charge is not an oxidation state: in a salt it's usually smaller, and in an alloy it also counts how the atoms share the space.", "Our own script averages the atoms' charges, and gives any maximum of the density on a bond between two like atoms of a non-metal or metalloid to those atoms.", "The values leave out spin–orbit coupling.", "The remaining notes are on the crystal's structure and ground state.", "The gap of a halide in r²SCAN+rVV10 is typically 25 to 35% too narrow, by our tests."], "structure": {"cell": {"a": 7.531, "c": 9.934}, "sites": [["Cs", "1a", 0, 0, 0], ["Cs", "2d", "1/3", "2/3", 0.3981], ["K", "1b", 0, 0, 0.5], ["Hg", "2d", "1/3", "2/3", 0.8276], ["Cl", "2d", "1/3", "2/3", 0.0679], ["Cl", "6i", 0.167, 0.833, 0.6961]], "relaxed_in": "r²SCAN+rVV10", "starting_structure": "a calculated one from the Alexandria database"}, "values": {"mean_charges_e": {"Cs": 0.89, "K": 0.83, "Hg": 0.88, "Cl": -0.66}, "charges_of_unlike_sites_e": {"Cl1": -0.58, "Cl2": -0.68}, "mean_basin_volumes_Å3": {"Cs": 41.5, "K": 18.8, "Hg": 25.2, "Cl": 36.5}}, "ground_state": {"method": "r²SCAN+rVV10", "program": "our DFT code", "energy_above_hull_meV_per_atom": 57, "magnetic_order": "none"}, "run_times": {"this_property": ["Our DFT code, r²SCAN+rVV10 single point with Bader charges (14 atoms, 100 k-points): 35 s on 4 vCPUs (Intel Xeon)."]}}